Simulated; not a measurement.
{"material": "amorphous SiO₂/largely crystalline HfO₂ with an oxide layer of 50% Mo and 50% Tm", "family": "dipole layers between amorphous silica and largely crystalline hafnia", "design": {"dopant": "Mo", "codopant": "Tm", "share": 50}, "added_cations_1e14_per_cm2": {"Mo": 3.63, "Tm": 3.63}, "method": "Learned potentials made this structure. NEP89 quenched the two films, and PET-MAD relaxed them, and then, with every mass set to 25 u, melted the middle of the stack at 5000 K, held it at 3200 K for 4.5 ps, cooled it to 1400 K in 9 ps and then to 100 K, and relaxed it. r²SCAN in our DFT code at 500 eV (PAW, Γ point, dipole correction) then relaxed it for up to 12 steps, towards 0.12 eV/Å. Atoms tagged 0 stayed where the potentials put them, and those tagged 2 moved as one body. The undoped stacks' and crystalline oxides' values were calculated beforehand in our DFT code, with the same PAW files. A threshold shift is the vacuum step of a blank, which is the same stack with a layer of HfO₂, less this stack's. The learned potential is poor for open 4f shells, so it melted Lu in place of Tm, and only the DFT relaxation tells the two apart. There Tm is trivalent, with its 4f electrons held in the core, so their levels are left out of the gap.", "check_against_measurements": "This method missed its check: for six elements, differences between mean shifts were 0.32 V off, where 0.25 was allowed and predicting no change gives 0.44. That supports a large change's direction, and not its size. The other quantities are unchecked. No measured shift was compared for Mo. No measured shift was compared for Tm.", "limits": "There is no silicon channel, gate metal or fixed charge, and the layer was put at the interface by hand. The potentials have no explicit long-range electrostatics. PET-MAD's energies favour large dipoles more than r²SCAN's do, so it probably exaggerates differences between layers. The slab's free faces can set its gap. The melt's height is fixed by an assumed volume for each oxide, which the added thickness mostly repeats.", "note": "This is one small glass. Its step scatters from glass to glass by 0.6 to 1.2 V, depending on the layer, so only the mean of many is a prediction. A state's shares are as our DFT code divides it among the atoms, and another division would give other shares.", "caution": "Some of these results are doubtful; see the notes after them.", "zero_of_the_shifts": "The blank only adds HfO₂ to HfO₂, which should shift nothing, yet its vacuum step lies 0.26 ± 0.05 V from that of the stack with no layer, for an unknown cause. So the zero of these shifts is unsure by about that much, and those from the blank were mostly more negative than the measured ones. This layer's mean shift is negative from the blank and positive from the stack with no layer, so the calculation doesn't show which way it moves a threshold.", "threshold_shift_of_all_cells_V": {"mean": -0.023, "standard_error": 0.073, "cells": 126, "mean_from_the_stack_with_no_layer": 0.239}, "r2SCAN": {"vacuum_step_hafnia_less_silica_eV": -0.948, "slab_gap_eV": 2.543, "highest_filled_state_shares": {"O": 0.95, "Si": 0.0, "Hf": 0.05, "Mo": 0.0, "Tm": 0.0}, "lowest_empty_state_shares": {"O": 0.37, "Si": 0.01, "Hf": 0.03, "Mo": 0.58, "Tm": 0.01}, "threshold_shift_V": -0.319, "largest_force_left_eV_per_angstrom": 0.075, "dopants": {"Mo": {"effective_coordination_number": 4.22, "oxygen_bond_angstrom": 1.796, "share_of_its_oxygens_on_Si": 0.11, "share_of_its_oxygens_on_Hf": 0.56}, "Tm": {"effective_coordination_number": 5.46, "oxygen_bond_angstrom": 2.22, "share_of_its_oxygens_on_Si": 0.2, "share_of_its_oxygens_on_Hf": 0.47}}, "Si_O_Si_bridges": 45, "oxygens_on_one_Si": 6, "O_O_bonds": 0}, "structure_from_the_learned_potentials": {"cell_angstrom": [10.5, 10.5, 30.0], "elements": "O O Si O O O O O O Si Si O Si Si Si O O O Si O O O Si O O O Si Si O O Si O O O Si O Si O O Si O O O O O Si O Si O Si Si O O Si Si Si O O O O O Si O O O O Si Si O O O O Hf O O Hf Hf O O Hf O O O Hf O O O O O O O O O Hf O O O Hf Hf O O Hf O Hf O O Hf O Hf O Hf O O O Hf O Hf Hf O O O O O Hf Hf O Hf Hf Hf Hf O O O O O O Hf O O O O Hf O O O O O O O O O Mo O O O O Mo O Mo Tm O O Tm O Mo O O Tm Tm O", "tags": "01111011100000101111101111100001011011100010001001100011011011101101010121122121111122211211222211222111122221212111122222112112111111221122222211111111111111111111111111", "positions_angstrom": [[4.499, 5.243, 8.094], [2.225, 2.715, 9.495], [5.142, 3.647, 11.718], [6.66, 7.495, 12.433], [9.097, 2.065, 15.293], [5.368, 9.921, 7.924], [4.122, 7.162, 12.891], [10.132, 0.139, 10.103], [0.265, 5.645, 10.292], [0.792, 3.009, 8.745], [7.914, 2.068, 6.471], [8.447, 5.785, 8.604], [2.76, 0.124, 5.73], [0.438, 2.083, 5.96], [9.392, 6.389, 9.813], [2.792, 8.955, 5.317], [1.359, 3.652, 11.664], [9.822, 7.939, 9.451], [1.524, 5.238, 11.238], [8.499, 6.357, 11.157], [1.176, 8.928, 11.089], [0.823, 3.657, 5.576], [5.383, 6.59, 12.05], [5.776, 0.998, 9.935], [0.509, 4.006, 14.422], [8.062, 1.374, 10.776], [2.381, 2.511, 11.1], [3.788, 9.513, 8.118], [1.086, 4.467, 8.026], [6.609, 2.054, 5.466], [2.963, 7.455, 6.148], [5.126, 6.617, 10.431], [4.731, 3.863, 5.84], [6.29, 2.608, 12.087], [4.364, 5.37, 9.681], [4.02, 1.155, 5.312], [3.721, 8.624, 13.45], [3.489, 9.559, 12.181], [8.953, 8.886, 11.683], [8.201, 5.135, 7.147], [9.337, 1.757, 5.717], [6.716, 5.608, 6.578], [10.016, 1.838, 12.353], [8.079, 3.522, 7.175], [2.84, 0.066, 7.35], [6.01, 0.874, 8.34], [5.162, 4.037, 10.155], [5.057, 2.26, 5.998], [9.622, 5.495, 6.377], [9.631, 1.53, 10.765], [6.583, 1.221, 11.319], [3.342, 8.028, 7.625], [1.396, 0.926, 5.27], [5.08, 5.308, 6.565], [2.471, 9.919, 11.005], [8.298, 7.492, 12.308], [7.493, 1.018, 7.661], [2.008, 0.954, 11.318], [3.751, 2.825, 11.905], [1.676, 6.366, 6.164], [2.858, 5.408, 10.303], [6.0, 10.447, 13.992], [10.067, 2.752, 9.777], [4.261, 6.503, 5.767], [3.312, 9.688, 9.656], [9.236, 7.656, 17.194], [0.707, 5.04, 6.514], [10.132, 9.087, 10.579], [0.707, 1.94, 7.542], [8.472, 4.021, 13.373], [5.08, 1.998, 7.611], [6.305, 0.06, 12.397], [9.026, 4.647, 23.191], [5.459, 10.206, 21.11], [5.44, 2.354, 17.104], [3.774, 2.06, 24.296], [7.274, 2.061, 24.298], [3.819, 10.26, 19.066], [5.523, 6.009, 24.671], [1.99, 9.154, 19.128], [0.265, 0.022, 18.914], [5.596, 7.354, 20.684], [8.028, 7.515, 19.613], [9.008, 9.056, 18.857], [0.27, 8.783, 22.915], [9.027, 3.204, 24.72], [3.774, 8.782, 22.912], [3.851, 4.928, 18.976], [3.526, 2.466, 18.964], [3.778, 6.061, 22.713], [5.309, 7.918, 17.674], [1.316, 5.477, 18.551], [7.268, 8.781, 22.913], [9.018, 9.895, 23.198], [7.272, 6.062, 22.713], [9.019, 0.761, 24.671], [1.765, 1.183, 16.514], [2.099, 3.765, 19.499], [5.522, 9.899, 23.201], [7.278, 3.532, 22.905], [2.023, 3.202, 24.714], [0.248, 1.136, 20.644], [1.988, 2.197, 20.898], [5.351, 3.559, 18.672], [8.919, 4.863, 20.973], [0.274, 6.063, 22.711], [5.526, 4.649, 23.19], [5.523, 0.764, 24.677], [0.271, 7.306, 24.301], [8.893, 2.121, 20.656], [3.772, 7.307, 24.301], [2.882, 0.502, 14.459], [9.018, 8.45, 24.725], [5.485, 4.858, 21.097], [8.909, 3.668, 19.281], [1.943, 10.155, 20.948], [7.248, 6.01, 20.612], [0.272, 2.059, 24.295], [2.022, 6.007, 24.667], [3.776, 3.531, 22.903], [2.022, 0.76, 24.668], [0.27, 0.812, 22.712], [3.295, 7.797, 19.715], [7.27, 0.83, 20.621], [7.269, 7.306, 24.302], [8.989, 7.341, 13.725], [2.189, 5.553, 14.554], [2.022, 9.894, 23.196], [5.32, 8.884, 19.464], [3.896, 6.099, 20.64], [2.213, 9.128, 17.054], [0.108, 9.906, 15.158], [2.242, 4.919, 21.081], [0.328, 2.783, 18.964], [3.78, 0.812, 22.714], [2.022, 8.45, 24.724], [3.796, 1.138, 20.542], [9.058, 10.08, 20.896], [7.27, 0.812, 22.714], [0.274, 3.532, 22.901], [5.519, 8.453, 24.73], [2.026, 4.646, 23.19], [9.022, 6.009, 24.669], [5.525, 3.206, 24.716], [4.963, 9.234, 14.287], [8.755, 10.23, 17.139], [0.889, 6.334, 16.0], [3.128, 3.945, 14.961], [5.705, 5.075, 17.01], [5.547, 1.32, 14.727], [7.096, 4.564, 19.134], [0.096, 6.376, 17.6], [7.349, 10.12, 14.827], [1.668, 5.951, 12.675], [0.39, 7.864, 18.932], [6.761, 7.168, 15.447], [5.388, 6.664, 16.376], [3.828, 6.531, 15.505], [1.831, 10.007, 15.503], [8.686, 8.584, 15.343], [5.734, 2.103, 20.163], [8.285, 2.275, 17.964], [10.203, 1.354, 17.226], [7.03, 10.019, 19.076], [9.706, 2.99, 13.827], [2.398, 8.474, 14.396], [9.456, 5.033, 17.727], [3.756, 2.128, 15.677], [7.189, 1.27, 16.369], [5.376, 5.021, 12.547]]}, "structure_after_r2SCAN": {"cell_angstrom": [10.5, 10.5, 30.0], "elements": "O O Si O O O O O O Si Si O Si Si Si O O O Si O O O Si O O O Si Si O O Si O O O Si O Si O O Si O O O O O Si O Si O Si Si O O Si Si Si O O O O O Si O O O O Si Si O O O O Hf O O Hf Hf O O Hf O O O Hf O O O O O O O O O Hf O O O Hf Hf O O Hf O Hf O O Hf O Hf O Hf O O O Hf O Hf Hf O O O O O Hf Hf O Hf Hf Hf Hf O O O O O O Hf O O O O Hf O O O O O O O O O Mo O O O O Mo O Mo Tm O O Tm O Mo O O Tm Tm O", "tags": "01111011100000101111101111100001011011100010001001100011011011101101010121122121111122211211222211222111122221212111122222112112111111221122222211111111111111111111111111", "positions_angstrom": [[4.499, 5.243, 8.094], [2.228, 2.707, 9.483], [5.165, 3.629, 11.704], [6.669, 7.492, 12.412], [9.063, 1.987, 15.242], [5.368, 9.921, 7.924], [4.124, 7.124, 12.856], [10.142, 0.119, 10.06], [0.27, 5.621, 10.291], [0.792, 3.009, 8.745], [7.914, 2.068, 6.471], [8.447, 5.785, 8.604], [2.76, 0.124, 5.73], [0.438, 2.083, 5.96], [9.404, 6.376, 9.806], [2.792, 8.955, 5.317], [1.37, 3.633, 11.65], [9.846, 7.916, 9.435], [1.534, 5.221, 11.233], [8.505, 6.345, 11.141], [1.172, 8.921, 11.088], [0.823, 3.657, 5.576], [5.402, 6.572, 12.033], [5.771, 1.002, 9.928], [0.489, 3.941, 14.38], [8.067, 1.302, 10.781], [2.396, 2.499, 11.086], [3.788, 9.513, 8.118], [1.086, 4.467, 8.026], [6.609, 2.054, 5.466], [2.963, 7.455, 6.148], [5.144, 6.597, 10.417], [4.731, 3.863, 5.84], [6.307, 2.582, 12.066], [4.372, 5.354, 9.68], [4.02, 1.155, 5.312], [3.692, 8.566, 13.433], [3.477, 9.523, 12.179], [8.951, 8.876, 11.647], [8.201, 5.135, 7.147], [9.337, 1.757, 5.717], [6.716, 5.608, 6.578], [10.029, 1.796, 12.327], [8.079, 3.522, 7.175], [2.84, 0.066, 7.35], [6.01, 0.874, 8.34], [5.172, 4.018, 10.142], [5.057, 2.26, 5.998], [9.622, 5.495, 6.377], [9.632, 1.497, 10.742], [6.582, 1.185, 11.312], [3.342, 8.028, 7.625], [1.396, 0.926, 5.27], [5.08, 5.308, 6.565], [2.472, 9.902, 11.002], [8.305, 7.485, 12.282], [7.493, 1.018, 7.661], [2.029, 0.943, 11.308], [3.766, 2.821, 11.892], [1.676, 6.366, 6.164], [2.868, 5.39, 10.3], [5.956, 10.393, 13.964], [10.062, 2.736, 9.77], [4.261, 6.503, 5.767], [3.317, 9.678, 9.655], [9.186, 7.584, 17.19], [0.707, 5.04, 6.514], [10.138, 9.072, 10.555], [0.707, 1.94, 7.542], [8.456, 3.98, 13.341], [5.08, 1.998, 7.611], [6.259, 0.022, 12.372], [8.946, 4.548, 23.154], [5.382, 10.105, 21.076], [5.384, 2.242, 17.112], [3.695, 1.961, 24.259], [7.195, 1.962, 24.261], [3.758, 10.172, 19.024], [5.444, 5.91, 24.634], [1.931, 9.062, 19.097], [0.194, -0.076, 18.883], [5.526, 7.253, 20.65], [7.972, 7.425, 19.604], [8.939, 8.964, 18.831], [0.191, 8.685, 22.878], [8.947, 3.106, 24.683], [3.694, 8.684, 22.875], [3.795, 4.848, 18.934], [3.471, 2.379, 18.94], [3.699, 5.962, 22.676], [5.281, 7.772, 17.668], [1.28, 5.385, 18.508], [7.189, 8.683, 22.876], [8.939, 9.797, 23.161], [7.193, 5.964, 22.676], [8.94, 0.662, 24.634], [1.749, 1.098, 16.525], [2.033, 3.674, 19.458], [5.442, 9.8, 23.164], [7.199, 3.434, 22.868], [1.944, 3.103, 24.677], [0.177, 1.045, 20.612], [1.913, 2.098, 20.854], [5.291, 3.478, 18.658], [8.846, 4.764, 20.938], [0.195, 5.964, 22.674], [5.447, 4.55, 23.152], [5.443, 0.665, 24.64], [0.191, 7.207, 24.264], [8.815, 2.016, 20.582], [3.693, 7.208, 24.264], [2.827, 0.444, 14.437], [8.939, 8.352, 24.688], [5.409, 4.755, 21.053], [8.852, 3.593, 19.229], [1.872, 10.059, 20.913], [7.18, 5.912, 20.582], [0.193, 1.961, 24.258], [1.942, 5.908, 24.63], [3.697, 3.432, 22.866], [1.943, 0.662, 24.631], [0.191, 0.713, 22.675], [3.231, 7.712, 19.692], [7.2, 0.73, 20.593], [7.189, 7.208, 24.265], [9.004, 7.32, 13.69], [2.149, 5.51, 14.559], [1.942, 9.795, 23.159], [5.25, 8.785, 19.441], [3.824, 6.003, 20.606], [2.163, 9.04, 17.023], [0.061, 9.87, 15.164], [2.173, 4.815, 21.042], [0.266, 2.699, 18.914], [3.7, 0.713, 22.677], [1.942, 8.351, 24.687], [3.729, 1.044, 20.504], [8.982, 9.984, 20.868], [7.19, 0.714, 22.678], [0.195, 3.433, 22.864], [5.44, 8.355, 24.693], [1.946, 4.547, 23.152], [8.943, 5.91, 24.632], [5.445, 3.108, 24.679], [4.925, 9.179, 14.284], [8.679, 10.147, 17.111], [0.841, 6.276, 15.976], [3.066, 3.9, 15.0], [5.657, 4.958, 16.95], [5.494, 1.261, 14.698], [7.034, 4.48, 19.098], [0.053, 6.3, 17.588], [7.308, 10.063, 14.786], [1.672, 5.926, 12.672], [0.343, 7.76, 18.93], [6.751, 7.088, 15.417], [5.374, 6.562, 16.336], [3.819, 6.478, 15.455], [1.795, 9.929, 15.477], [8.644, 8.522, 15.344], [5.674, 2.006, 20.139], [8.259, 2.22, 17.882], [10.17, 1.254, 17.182], [6.958, 9.922, 19.044], [9.676, 2.934, 13.799], [2.362, 8.406, 14.368], [9.396, 4.972, 17.7], [3.698, 2.049, 15.684], [7.138, 1.199, 16.345], [5.419, 5.002, 12.529]]}, "notes_on_the_results": {"known_limit": "Where our DFT code holds a lanthanide's 4f shell in the core, it uses pslibrary's PAW files with an added f projector. That projector was set by agreement with VASP, so a repeat in VASP isn't wholly independent. "}, "run_times": ["melt and quench of 2 cells with the learned potential PET-MAD, 64 runs (170 atoms): 2,460 to 6,256 s each on 4 vCPUs (AMD EPYC, Intel Xeon).", "r²SCAN relaxation in our DFT code, 127 runs (170 atoms): 142 to 1,276 s each on 16 vCPUs (AMD EPYC, Intel Xeon).", "HSE06 single point in our DFT code, 4 runs (170 atoms): 620 to 1,234 s each on 16 vCPUs (AMD EPYC, Intel Xeon)."]}